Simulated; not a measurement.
{"property": "segregation of a dopant, solute or vacancy to a planar fault", "host": "Ru", "host_structure": "fcc", "fault": "intrinsic stacking fault on (1 1 1)", "guest": "Rh on a site of Ru", "series": ["Guests on sites of Ru at the intrinsic stacking fault on (1 1 1) in fcc Ru"], "definition": "A segregation energy is that of the cell with the guest at a site, less that with it at the reference, 12.0 Å from the fault's middle. A negative one means that the fault binds the guest.", "method": "r²SCAN in VASP 6.6.1, with plane waves and PAW, in a fixed periodic cell of 132 sites, in which the faults lie 24 Å apart and the guest 9.3 Å from its images. The learned potential PET-MAD, which knows no charge, relaxed 15 starts, with the guest or its neighbours pushed off each site. r²SCAN relaxed every atom, from each ideal site, with no shake to break a start's symmetry. It took the PAW files Ru and Rh_pv, and our own optimiser moved the atoms. Any Bader charges are critic2's, on VASP's grid, and any moments are within the PAW spheres. The plane waves had a cutoff of 350 eV, with Gaussian smearing of 0.2 eV, and energies are taken to zero width. It was relaxed on 4×4×1 k-points, and its energy is on 7×7×2. Each final structure was run with and without spin, on the coarser mesh, and the lower state kept. PBEsol and RPBE repeated the main sites as single points on r²SCAN's structures, at 350 and 350 eV. The structures were scaled by 0.993 for PBEsol and 1.009 for RPBE, which brings the pure host to that functional's own volume. There is no spin–orbit coupling, and no vibration or temperature. Neighbours are listed out to 3.27 Å, or to 1.22 times the nearest one's distance if that is more. The clean fault's and the perfect crystal's values are from smaller cells, with their own meshes and cutoffs.", "known_errors": "No segregation energy has been checked directly. The changes that they imply in an intrinsic fault's energy missed their check against four measured alloys of Cu and Ag, with 5 to 10% of solute: all fell, as measured, but the median error was 75% (8 mJ/m²), and the three of Cu fell too far. Wider or longer cells, or denser k-meshes, moved the energies of ten substitutional solutes in nonmagnetic elemental metals by 0.005 eV (5%) on average, and at most by 0.02. Larger cells weren't tried in compounds. A search with three times the starts and no symmetry changed one of 13 cases drawn at random, none of them an interstitial, by over 0.01 eV. That was Ni in TiN, by 0.06, which can leave its site in several directions. A metal's expansion is an estimate, corrected by the finer mesh's stress and a guessed stiffness, and can differ by 0.05 Å from its relaxed structure's. Any checks and tests that are quoted were made in another program, our DFT code, on like cells. On six nonmagnetic solutes in metals, the two programs' segregation energies differed on average by 0.005 eV (6%) in r²SCAN, and 0.006 (9%) in PBEsol and RPBE.", "segregation_energy_on_the_site_nearest_the_fault's_middle_eV": {"r2SCAN": 0.214, "PBEsol": 0.201, "RPBE": 0.198}, "agreement": "The methods agree on the sign. They span 0.016, or 8% of their mean size.", "lowest_site_near_the_fault": {"height_ang": -5.43, "segregation_energy_eV": {"r2SCAN": -0.019, "PBEsol": -0.019, "RPBE": -0.019}}, "sites": [{"height_ang": -1.05, "segregation_energy_eV": {"r2SCAN": 0.214, "PBEsol": 0.201, "RPBE": 0.198}, "r2SCAN": {"without_the_guest": {"stacking": "hexagonal", "neighbours_ang": "3 Ru at 2.614, 3 Ru at 2.658, 6 Ru at 2.677"}, "neighbours_ang": "3 Ru at 2.634, 3 Ru at 2.672, 6 Ru at 2.682", "move_off_the_site_ang": 0.01, "bader_charge_e": -0.2, "segregation_on_the_coarser_mesh_eV": 0.215}}, {"height_ang": -3.22, "segregation_energy_eV": {"r2SCAN": 0.045, "PBEsol": 0.044, "RPBE": 0.04}, "r2SCAN": {"without_the_guest": {"stacking": "cubic", "neighbours_ang": "3 Ru at 2.658, 6 Ru at 2.677, 3 Ru at 2.696"}, "neighbours_ang": "3 Ru at 2.673, 6 Ru at 2.691, 3 Ru at 2.701", "move_off_the_site_ang": 0.01, "bader_charge_e": -0.2, "segregation_on_the_coarser_mesh_eV": 0.059}}, {"height_ang": -5.43, "segregation_energy_eV": {"r2SCAN": -0.019, "PBEsol": -0.019, "RPBE": -0.019}, "r2SCAN": {"without_the_guest": {"stacking": "cubic", "neighbours_ang": "3 Ru at 2.666, 6 Ru at 2.677, 3 Ru at 2.696"}, "neighbours_ang": "9 Ru at 2.690, 3 Ru at 2.703", "move_off_the_site_ang": 0.01, "bader_charge_e": -0.2, "segregation_on_the_coarser_mesh_eV": -0.02}}, {"height_ang": -9.79, "segregation_energy_eV": {"r2SCAN": -0.006}, "r2SCAN": {"without_the_guest": {"stacking": "cubic", "neighbours_ang": "9 Ru at 2.676, 3 Ru at 2.682"}, "neighbours_ang": "12 Ru at 2.691", "move_off_the_site_ang": 0.0, "bader_charge_e": -0.2, "segregation_on_the_coarser_mesh_eV": -0.01}}, {"height_ang": -11.97, "role": "the reference", "stands_at_eV": 0.0, "r2SCAN": {"without_the_guest": {"stacking": "cubic", "neighbours_ang": "12 Ru at 2.676"}, "neighbours_ang": "12 Ru at 2.690", "move_off_the_site_ang": 0.0, "bader_charge_e": -0.2}}], "change_in_the_fault's_energy_for_each_percent_of_those_sites_mJ_per_m2": {"about": "It's an estimate for dilute guests spread at random, with no segregation. One part sums the energies on the 6 atomic planes of Ru nearest the fault, and is uncertain by about 0.9, from the reference alone. The other is from the fault's own stress, as each per cent changes the lattice by +0.002%, taken as alike along all axes.", "r2SCAN": 12.2, "its_parts": {"from_the_sites": 12.4, "from_the_lattice": -0.2}}, "relaxation_volume_at_the_reference_from_the_cell's_pressure_r2SCAN_ang3": 0.1, "clean_fault_r2SCAN": {"energy_mJ_per_m2": -605, "expansion_along_the_normal_ang": -0.1, "volume_for_each_site_ang3": 13.51}, "perfect_crystal_r2SCAN": {"space_group": "Fm-3m (225)", "unstrained_cell_to_which_the_indices_refer": {"a_ang": 3.786, "b_ang": 3.786, "c_ang": 3.786, "alpha": 90.0, "beta": 90.0, "gamma": 90.0}, "bulk_modulus_at_fixed_shape_and_sites_GPa": 333}, "structures_r2SCAN": {"about": "The atoms are those nearest the guest, in Å from it, with z along the fault's normal.", "cell_ang": [[8.031, -4.637, 0.0], [0.0, 9.273, 0.0], [0.0, 0.0, 23.945]], "at_a_height_of_-1.05_ang": ["Rh 0.000 0.000 0.000", "Ru 1.339 0.773 2.133", "Ru 0.000 -1.546 2.133", "Ru -1.339 0.773 2.133", "Ru 1.349 0.779 -2.171", "Ru 0.000 -1.558 -2.171", "Ru -1.349 0.779 -2.171", "Ru 1.343 2.321 0.011", "Ru 2.682 0.003 0.011", "Ru -1.339 -2.324 0.011", "Ru 1.339 -2.324 0.011", "Ru -2.682 0.003 0.011", "Ru -1.343 2.321 0.011", "Ru -2.677 -1.545 2.116", "Ru 2.677 -1.545 2.116", "Ru 0.000 3.091 2.116", "Ru -2.678 -1.546 -2.148", "Ru 2.678 -1.546 -2.148", "Ru 0.000 3.093 -2.148", "Ru 0.000 0.000 4.288", "Ru 1.339 -3.865 2.119", "Ru -2.678 3.092 2.119", "Ru 2.677 3.090 -2.155", "Ru 4.014 0.774 -2.155", "Ru -1.337 -3.863 -2.155", "Ru 1.337 -3.863 -2.155", "Ru -4.014 0.774 -2.155", "Ru -2.677 3.090 -2.155", "Ru -1.339 -0.773 -4.362", "Ru 0.000 1.547 -4.362"], "at_the_reference": ["Rh 0.000 0.000 0.000", "Ru 1.346 0.777 -2.196", "Ru -1.346 -0.777 2.196", "Ru 1.346 -0.777 2.196", "Ru 0.000 -1.554 -2.196", "Ru 0.000 1.554 2.196", "Ru -1.346 0.777 -2.196", "Ru 1.345 2.330 0.000", "Ru 2.691 0.000 0.000", "Ru -1.345 -2.330 0.000", "Ru 1.345 -2.330 0.000", "Ru -2.691 0.000 0.000", "Ru -1.345 2.330 0.000", "Ru 2.675 1.544 2.183", "Ru -2.675 -1.544 -2.183", "Ru 0.000 -3.089 2.183", "Ru 2.675 -1.544 -2.183", "Ru -2.675 1.544 2.183", "Ru 0.000 3.089 -2.183", "Ru -4.014 -0.772 2.187", "Ru 2.675 3.090 -2.187", "Ru -2.675 -3.090 2.187", "Ru 4.014 0.772 -2.187", "Ru -1.338 -3.862 -2.187", "Ru 2.675 -3.090 2.187", "Ru 1.338 -3.862 -2.187", "Ru 4.014 -0.772 2.187", "Ru -4.014 0.772 -2.187", "Ru -1.338 3.862 2.187", "Ru -2.675 3.090 -2.187"]}, "run_times": ["r²SCAN relaxation of the perfect crystal, in VASP (1 atoms): 294 s on 16 vCPUs (AMD EPYC).", "r²SCAN relaxation of a fault, with single points of it and of the perfect crystal, in VASP (11 atoms): 1,839 s on 32 vCPUs (AMD EPYC).", "a search of a guest's sites and forms on the learned potential PET-MAD (132 atoms): 85 s on 16 vCPUs (AMD EPYC).", "r²SCAN runs of the wide cell without a guest, in VASP, 2 runs (132 atoms): 3,614 to 8,462 s each on 32 vCPUs (AMD EPYC).", "r²SCAN relaxation and single point of a guest at one site, in VASP, 5 runs (132 atoms): 4,695 to 6,914 s each on 32 vCPUs (AMD EPYC, Intel Xeon).", "PBEsol search for the perfect crystal's volume, in VASP (1 atoms): 49 s on 16 vCPUs (AMD EPYC).", "PBEsol single points on r²SCAN's structures, in VASP, 4 runs (132 atoms): 3,161 to 6,636 s each on 32 vCPUs (AMD EPYC).", "RPBE search for the perfect crystal's volume, in VASP (1 atoms): 65 s on 16 vCPUs (AMD EPYC).", "RPBE single points on r²SCAN's structures, in VASP, 4 runs (132 atoms): 3,147 to 4,214 s each on 32 vCPUs (AMD EPYC, Intel Xeon)."]}